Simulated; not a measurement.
{"series": "Wurtzites with 4 Ca on cation sites and 4 Hf on cation sites, in a cell of 48 formula units, stress-free", "what_changes": "the host", "about": "These values are gathered from the members' own records, and the series may have further members that aren't given here. A pair of members is compared in the methods that have both. The methods disagree on it if two put it in opposite orders, each by more than any stated margin, and it's otherwise too close to tell if one is within that margin. Signs are counted likewise. A percentage is null where the mean size is within the margin. Agreement between methods doesn't show that they're right.", "quantities": [{"quantity": "the rock salt phase's energy over the wurtzite phase's, in meV per formula unit", "methods_and_checks": ["DFT, from structures that the learned potential PET-MAD proposed. Each semilocal functional has its own relaxations, and any other method is a single point on those of r²SCAN+rVV10. Rock salt's cations are always quasi-random. The nearest checks against measurements follow, for r²SCAN+rVV10. The dopant's share past which rock salt is lower than wurtzite, against where it first appears in films: 33% off on 4 values (mark 25%). This missed our marks. It's 49% against 35 to 40% in AlScN, 37% against 58% in ZnMgO, and 19% against 30% in AlCrN."], "members": [{"member": "AlN", "r²SCAN+rVV10": 272.4, "r²SCAN": 315.9, "PBEsol": 181.6, "LDA": 167.1, "HSE06": 274.0}, {"member": "GaN", "note": "Its own record lists a doubt. In r²SCAN, the rock salt phase distorted past our own limit of 0.40 Å rms.", "r²SCAN+rVV10": 597.8, "PBEsol": 564.7, "LDA": 571.5, "HSE06": 663.3}, {"member": "Al0.75Sc0.25N", "r²SCAN+rVV10": 98.3, "r²SCAN": 144.0, "PBEsol": 30.2, "LDA": 6.8, "HSE06": 114.2}, {"member": "Al0.67Sc0.33N", "r²SCAN+rVV10": 44.4, "r²SCAN": 90.3, "PBEsol": -13.5, "LDA": -37.1, "HSE06": 65.5}], "agreement": {"margin": 2.0, "all methods": {"on_each_member's_sign": {"agree": 3, "disagree": 1}, "on_each_pair's_order": {"agree": 6, "disagree": 0}}, "PBEsol against r²SCAN+rVV10": {"on_each_member's_sign": {"agree": 3, "disagree": 1}, "on_each_pair's_order": {"agree": 6, "disagree": 0}, "mean_difference": -62.5, "mean_absolute_difference_as_percent_of_the_mean_size": 24.7, "mean_absolute_difference_in_changes_between_members_as_percent_of_their_mean_size": 10.0}, "LDA against r²SCAN+rVV10": {"on_each_member's_sign": {"agree": 3, "disagree": 1}, "on_each_pair's_order": {"agree": 6, "disagree": 0}, "mean_difference": -76.1, "mean_absolute_difference_as_percent_of_the_mean_size": 30.1, "mean_absolute_difference_in_changes_between_members_as_percent_of_their_mean_size": 13.5}, "HSE06 against r²SCAN+rVV10": {"on_each_member's_sign": {"agree": 4, "disagree": 0}, "on_each_pair's_order": {"agree": 6, "disagree": 0}, "mean_difference": 26.0, "mean_absolute_difference_as_percent_of_the_mean_size": 10.3, "mean_absolute_difference_in_changes_between_members_as_percent_of_their_mean_size": 10.7}, "r²SCAN against r²SCAN+rVV10": {"on_each_member's_sign": {"agree": 3, "disagree": 0}, "on_each_pair's_order": {"agree": 3, "disagree": 0}, "mean_difference": 45.0, "mean_absolute_difference_as_percent_of_the_mean_size": 32.5, "mean_absolute_difference_in_changes_between_members_as_percent_of_their_mean_size": 1.1}}}, {"quantity": "the wurtzite phase's gap, in eV", "methods_and_checks": ["DFT, from structures that the learned potential PET-MAD proposed. Each semilocal functional has its own relaxations, and any other method is a single point on those of r²SCAN+rVV10. The gap counts a defect's level. The nearest checks against measurements follow. The HSE06 gap, against AlScN, AlBN, AlYN and ZnMgO films: 12% off on 13 values (mark 10%); the changes are 39% off; 7 of 8 go the right way. This missed our marks."], "members": [{"member": "AlN", "r²SCAN+rVV10": 2.89, "r²SCAN": 2.91, "PBEsol": 2.48, "LDA": 2.46, "HSE06": 3.71}, {"member": "GaN", "r²SCAN+rVV10": 2.06, "r²SCAN": 2.06, "PBEsol": 1.61, "LDA": 1.81, "HSE06": 2.94}, {"member": "Al0.75Sc0.25N", "r²SCAN+rVV10": 2.48, "r²SCAN": 2.5, "PBEsol": 2.13, "LDA": 2.09, "HSE06": 3.3}, {"member": "Al0.67Sc0.33N", "r²SCAN+rVV10": 2.45, "r²SCAN": 2.47, "PBEsol": 2.11, "LDA": 2.03, "HSE06": 3.26}], "agreement": {"margin": 0.03, "all methods": {"on_each_member's_sign": {"agree": 4, "disagree": 0}, "on_each_pair's_order": {"agree": 5, "disagree": 0, "too_close_to_tell": 1}}, "r²SCAN against r²SCAN+rVV10": {"on_each_member's_sign": {"agree": 4, "disagree": 0}, "on_each_pair's_order": {"agree": 5, "disagree": 0, "too_close_to_tell": 1}, "mean_difference": 0.015, "mean_absolute_difference_as_percent_of_the_mean_size": 0.6, "mean_absolute_difference_in_changes_between_members_as_percent_of_their_mean_size": 2.4}, "PBEsol against r²SCAN+rVV10": {"on_each_member's_sign": {"agree": 4, "disagree": 0}, "on_each_pair's_order": {"agree": 5, "disagree": 0, "too_close_to_tell": 1}, "mean_difference": -0.388, "mean_absolute_difference_as_percent_of_the_mean_size": 15.7, "mean_absolute_difference_in_changes_between_members_as_percent_of_their_mean_size": 15.5}, "LDA against r²SCAN+rVV10": {"on_each_member's_sign": {"agree": 4, "disagree": 0}, "on_each_pair's_order": {"agree": 5, "disagree": 0, "too_close_to_tell": 1}, "mean_difference": -0.373, "mean_absolute_difference_as_percent_of_the_mean_size": 15.1, "mean_absolute_difference_in_changes_between_members_as_percent_of_their_mean_size": 22.6}, "HSE06 against r²SCAN+rVV10": {"on_each_member's_sign": {"agree": 4, "disagree": 0}, "on_each_pair's_order": {"agree": 5, "disagree": 0, "too_close_to_tell": 1}, "mean_difference": 0.832, "mean_absolute_difference_as_percent_of_the_mean_size": 33.7, "mean_absolute_difference_in_changes_between_members_as_percent_of_their_mean_size": 8.3}}}, {"quantity": "the barrier to uniform reversal by the layered hexagonal structure, in meV per formula unit", "methods_and_checks": ["DFT, from structures that the learned potential PET-MAD proposed. Each semilocal functional has its own relaxations, and any other method is a single point on those of r²SCAN+rVV10. A barrier is its top over the starting state, so it leaves out the larger climb from any lower structure on the way. Barriers have no measured values. The nearest checks against measurements follow, for r²SCAN+rVV10. The steepest slope of a uniform reversal's energy against its polarisation, in stress-free cells, against alloy films' coercive fields: 4.0 times as large on 9 values (mark 50%). This missed our marks. In clamped AlScN it's 6 times. Films switch by nuclei and moving walls. That slope's relative changes, against those of coercive fields: the changes are 39% off; 12 of 14 go the right way. This met our marks."], "members": [{"member": "AlN", "r²SCAN+rVV10": 191.1, "r²SCAN": 201.1, "PBEsol": 151.7, "LDA": 148.0, "HSE06": 189.0}, {"member": "GaN", "r²SCAN+rVV10": 341.0, "r²SCAN": 349.6, "PBEsol": 317.9, "LDA": 326.9, "HSE06": 347.0}, {"member": "Al0.75Sc0.25N", "r²SCAN+rVV10": 79.9, "r²SCAN": 89.7, "PBEsol": 49.2, "LDA": 41.6, "HSE06": 78.8}, {"member": "Al0.67Sc0.33N", "note": "Its own record lists a doubt. In LDA the band by the layered hexagonal structure settled on another way than in r²SCAN+rVV10, so its top (17.9 meV per formula unit) isn't counted as this route's barrier.", "r²SCAN+rVV10": 52.7, "r²SCAN": 62.4, "PBEsol": 25.2, "HSE06": 52.5}], "agreement": {"margin": 2.0, "all methods": {"on_each_member's_sign": {"agree": 4, "disagree": 0}, "on_each_pair's_order": {"agree": 6, "disagree": 0}}, "r²SCAN against r²SCAN+rVV10": {"on_each_member's_sign": {"agree": 4, "disagree": 0}, "on_each_pair's_order": {"agree": 6, "disagree": 0}, "mean_difference": 9.53, "mean_absolute_difference_as_percent_of_the_mean_size": 5.7, "mean_absolute_difference_in_changes_between_members_as_percent_of_their_mean_size": 0.4}, "PBEsol against r²SCAN+rVV10": {"on_each_member's_sign": {"agree": 4, "disagree": 0}, "on_each_pair's_order": {"agree": 6, "disagree": 0}, "mean_difference": -30.2, "mean_absolute_difference_as_percent_of_the_mean_size": 18.2, "mean_absolute_difference_in_changes_between_members_as_percent_of_their_mean_size": 5.3}, "HSE06 against r²SCAN+rVV10": {"on_each_member's_sign": {"agree": 4, "disagree": 0}, "on_each_pair's_order": {"agree": 6, "disagree": 0}, "mean_difference": 0.65, "mean_absolute_difference_as_percent_of_the_mean_size": 1.4, "mean_absolute_difference_in_changes_between_members_as_percent_of_their_mean_size": 2.6}, "LDA against r²SCAN+rVV10": {"on_each_member's_sign": {"agree": 3, "disagree": 0}, "on_each_pair's_order": {"agree": 3, "disagree": 0}, "mean_difference": -31.8, "mean_absolute_difference_as_percent_of_the_mean_size": 15.6, "mean_absolute_difference_in_changes_between_members_as_percent_of_their_mean_size": 11.1}}}, {"quantity": "the barrier on the lowest free path found, in meV per formula unit", "methods_and_checks": ["DFT, from structures that the learned potential PET-MAD proposed. Each semilocal functional has its own relaxations, and any other method is a single point on those of r²SCAN+rVV10. A barrier is its top over the starting state, so it leaves out the larger climb from any lower structure on the way. On a free path the rows of atoms needn't reverse in step, so its barrier depends on the cell's size. The main method is r²SCAN+rVV10. The other methods have only the saddle that is highest in the main one. Barriers have no measured values. The nearest checks against measurements follow, for r²SCAN+rVV10. The steepest slope of a uniform reversal's energy against its polarisation, in stress-free cells, against alloy films' coercive fields: 4.0 times as large on 9 values (mark 50%). This missed our marks. In clamped AlScN it's 6 times. Films switch by nuclei and moving walls. That slope's relative changes, against those of coercive fields: the changes are 39% off; 12 of 14 go the right way. This met our marks."], "members": [{"member": "AlN", "r²SCAN+rVV10": 72.8, "r²SCAN": 69.9, "PBEsol": 69.7, "LDA": 72.4, "HSE06": 68.9}, {"member": "GaN", "r²SCAN+rVV10": 93.4, "r²SCAN": 88.5, "PBEsol": 86.6, "LDA": 92.4, "HSE06": 85.0}, {"member": "Al0.75Sc0.25N", "note": "Its own record lists a doubt. In LDA no saddle was found near the free path's top, so it has no value there.", "r²SCAN+rVV10": 53.4, "r²SCAN": 51.2, "PBEsol": 43.5, "HSE06": 49.7}, {"member": "Al0.67Sc0.33N", "r²SCAN+rVV10": 38.1, "r²SCAN": 43.0, "PBEsol": 20.3, "LDA": 13.7, "HSE06": 37.6}], "agreement": {"margin": 2.0, "all methods": {"on_each_member's_sign": {"agree": 4, "disagree": 0}, "on_each_pair's_order": {"agree": 6, "disagree": 0}}, "r²SCAN against r²SCAN+rVV10": {"on_each_member's_sign": {"agree": 4, "disagree": 0}, "on_each_pair's_order": {"agree": 6, "disagree": 0}, "mean_difference": -1.27, "mean_absolute_difference_as_percent_of_the_mean_size": 5.8, "mean_absolute_difference_in_changes_between_members_as_percent_of_their_mean_size": 16.2}, "PBEsol against r²SCAN+rVV10": {"on_each_member's_sign": {"agree": 4, "disagree": 0}, "on_each_pair's_order": {"agree": 6, "disagree": 0}, "mean_difference": -9.4, "mean_absolute_difference_as_percent_of_the_mean_size": 14.6, "mean_absolute_difference_in_changes_between_members_as_percent_of_their_mean_size": 25.5}, "HSE06 against r²SCAN+rVV10": {"on_each_member's_sign": {"agree": 4, "disagree": 0}, "on_each_pair's_order": {"agree": 6, "disagree": 0}, "mean_difference": -4.12, "mean_absolute_difference_as_percent_of_the_mean_size": 6.4, "mean_absolute_difference_in_changes_between_members_as_percent_of_their_mean_size": 12.9}, "LDA against r²SCAN+rVV10": {"on_each_member's_sign": {"agree": 3, "disagree": 0}, "on_each_pair's_order": {"agree": 3, "disagree": 0}, "mean_difference": -8.6, "mean_absolute_difference_as_percent_of_the_mean_size": 12.6, "mean_absolute_difference_in_changes_between_members_as_percent_of_their_mean_size": 43.4}}}, {"quantity": "the polarisation that reverses by the layered hexagonal structure, in μC/cm²", "methods_and_checks": ["DFT, from structures that the learned potential PET-MAD proposed. Each semilocal functional has its own relaxations, and any other method is a single point on those of r²SCAN+rVV10. The nearest checks against measurements follow, for r²SCAN+rVV10. The polarisation, against the remanent one of AlScN, AlBN, AlYN, AlGdN, GaScN and ZnMgO films: 7% off on 15 values (mark 10%); the changes are 37% off; 6 of 6 go the right way. This met our marks."], "members": [{"member": "AlN", "r²SCAN+rVV10": 122.4, "r²SCAN": 122.3, "PBEsol": 121.3, "LDA": 122.9}, {"member": "GaN", "r²SCAN+rVV10": 123.5, "r²SCAN": 123.1, "PBEsol": 123.4, "LDA": 125.8}, {"member": "Al0.75Sc0.25N", "r²SCAN+rVV10": 101.7, "r²SCAN": 102.9, "PBEsol": 99.0, "LDA": 98.2}, {"member": "Al0.67Sc0.33N", "r²SCAN+rVV10": 89.5, "r²SCAN": 92.1, "PBEsol": 80.5, "LDA": 64.7}], "agreement": {"margin": 0.3, "all methods": {"on_each_member's_sign": {"agree": 4, "disagree": 0}, "on_each_pair's_order": {"agree": 6, "disagree": 0}}, "r²SCAN against r²SCAN+rVV10": {"on_each_member's_sign": {"agree": 4, "disagree": 0}, "on_each_pair's_order": {"agree": 6, "disagree": 0}, "mean_difference": 0.825, "mean_absolute_difference_as_percent_of_the_mean_size": 1.0, "mean_absolute_difference_in_changes_between_members_as_percent_of_their_mean_size": 8.4}, "PBEsol against r²SCAN+rVV10": {"on_each_member's_sign": {"agree": 4, "disagree": 0}, "on_each_pair's_order": {"agree": 6, "disagree": 0}, "mean_difference": -3.23, "mean_absolute_difference_as_percent_of_the_mean_size": 3.0, "mean_absolute_difference_in_changes_between_members_as_percent_of_their_mean_size": 23.1}, "LDA against r²SCAN+rVV10": {"on_each_member's_sign": {"agree": 4, "disagree": 0}, "on_each_pair's_order": {"agree": 6, "disagree": 0}, "mean_difference": -6.38, "mean_absolute_difference_as_percent_of_the_mean_size": 7.1, "mean_absolute_difference_in_changes_between_members_as_percent_of_their_mean_size": 69.5}}}]}